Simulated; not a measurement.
{"formula": "Hf2NiAu3", "space_group": "P4mm", "property": "Bader charges", "method": {"name": "r²SCAN, with Bader's analysis of the density", "program": "our DFT code", "known_error": "In our tests on over 100 crystals, our DFT code's and VASP's mean charges of an element differed by 0.01 e in the median, and by about 0.3 e at most, in perchlorates, where our DFT code's match a calculation with all the electrons."}, "notes": ["Sites are numbered by element in the order of the structure's list, and are given only where an element's atoms differ by 0.05 e or more.", "A Bader charge is not an oxidation state: in a salt it's usually smaller, and in an alloy it also counts how the atoms share the space.", "Our own script averages the atoms' charges, and gives any maximum of the density on a bond between two like atoms of a non-metal or metalloid to those atoms.", "Electrons between the atoms, as in an electride, count as an atom's unless the density has a maximum there.", "The values leave out spin–orbit coupling."], "structure": {"cell": {"a": 3.473, "c": 8.591}, "sites": [["Hf", "1a", 0, 0, 0], ["Hf", "1b", 0.5, 0.5, 0.4794], ["Ni", "1a", 0, 0, 0.3263], ["Au", "1a", 0, 0, 0.649], ["Au", "1b", 0.5, 0.5, 0.1672], ["Au", "1b", 0.5, 0.5, 0.8272]], "relaxed_in": "r²SCAN", "starting_structure": "a calculated one from the Open Quantum Materials Database"}, "values": {"mean_charges_e": {"Hf": 1.82, "Ni": -0.53, "Au": -1.04}, "charges_of_unlike_sites_e": {"Hf1": 1.86, "Hf2": 1.78, "Au1": -0.99, "Au2": -1.18, "Au3": -0.95}, "mean_basin_volumes_Å3": {"Hf": 12.9, "Ni": 14.8, "Au": 21.0}}, "ground_state": {"method": "r²SCAN", "program": "our DFT code", "energy_above_hull_meV_per_atom": 0, "magnetic_order": "none"}, "run_times": {"this_property": ["Our DFT code, r²SCAN single point with Bader charges (6 atoms, 784 k-points): 32 s on 4 vCPUs (AMD EPYC)."]}}